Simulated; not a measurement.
{"formula": "V2O5", "space_group": "Pnma", "property": "doping limits", "method": {"name": "r²SCAN+rVV10 supercells of the charged native defects, at one k-point, corrected for their size, and set against HSE06's band edges", "program": "VASP 6.6.1, with our DFT code for the band edges and the permittivity, and pydefect 0.10.1 for the correction", "known_error": "Where two crystals' limits differed by 0.75 eV or more, the one with the lower value had reached the higher measured carrier density in 26 of 26 p-type pairs, mostly against three oxides, and 36 of 47 n-type ones, and in wide gaps the limits can be too hopeful by 0.7 eV or more."}, "notes": ["A limit is the Fermi level at which the first of these native defects costs nothing, and says nothing of whether a dopant dissolves or is shallow.", "The remaining notes are on the crystal's structure and ground state.", "In our tests on thirteen oxides of pentavalent V, the gap in r²SCAN was from 13% narrower than the measured one to 30% wider, and more often wider."], "caution": "Some of these results are doubtful; see the notes after them.", "values": {"host_band_gap_eV": 3.56, "p_type_limit_above_valence_band_eV": 2.0, "n_type_limit_below_conduction_band_eV": -0.34, "growth_for_these_limits": "the one that needs the least gas", "are_only_lower_bounds": true}, "structure": {"cell": {"a": 9.897, "b": 3.555, "c": 9.849}, "sites": [["V", "4c", 0.0703, 0.25, 0.1064], ["V", "4c", 0.374, 0.25, 0.0168], ["O", "4c", 0.0711, 0.25, 0.5372], ["O", "4c", 0.2441, 0.25, 0.1437], ["O", "4c", 0.2882, 0.25, 0.8826], ["O", "4c", 0.4359, 0.25, 0.544], ["O", "4c", 0.4955, 0.25, 0.2523]], "relaxed_in": "r²SCAN+rVV10", "starting_structure": "a calculated one from the Materials Project"}, "ground_state": {"method": "r²SCAN+rVV10", "program": "our DFT code", "energy_above_hull_meV_per_atom": 26, "magnetic_order": "none"}, "notes_on_the_results": {"notes": ["The limits are from vacancies of V and O; interstitial V and O; the antisites O on V and V on O. Of the sites of O, only three were calculated. Net charges are in brackets, with any spin. With its electrons paired, each is taken at its usual charges, or, if it has none, at growing charges of both signs, up to one that is too great for it, and beyond 4 only as far as its ions' full charges lead. Unpaired electrons are tried where one of those states has a level for them. A listed state needn't be the defect's stable one anywhere in the gap, and at a high charge may include carriers that the host traps beside it. The supercell has 84 atoms, and its images lie 9.8 Å apart. There, at one mean-value k-point, away from Γ, VASP relaxed 84 defect structures with PBEsol, and then, with r²SCAN+rVV10, each defect's best at each charge that it held. A relaxation stops, often at its first step in the second functional, once it is predicted to gain under 4 meV more in the first or 8 meV in the second, and that gain is counted. One that runs out of steps may have up to 50 meV left. The size correction (after Kumagai and Oba) uses a static permittivity of 7 to 21 by axis.", "Aligned by the mean electrostatic potential, HSE06's valence-band top lies 0.63 eV below r²SCAN+rVV10's, and its conduction-band bottom 0.64 eV above r²SCAN+rVV10's, whose gap is 2.30 eV with the supercell's settings. HSE06 can make a gap this wide too narrow, and both limits too hopeful. In our tests the limits were up to 0.7 eV too hopeful in main-group oxides and nitrides, and the gaps fell shortest in salts, while those of titanates and a tantalate were about right. The chemical potentials are bounded by the crystal's competing phases, calculated in our DFT code with r²SCAN+rVV10 at 0 K, and by O₂ at 1000 K and 1 bar, with free energies from CODATA and the NIST-JANAF tables. Any lower form of its own formula is ignored.", "p-type limit: 2.00 eV, counted from the valence-band top into the gap. With the Fermi level there, the O vacancy (2+) costs nothing. This is with chemical potentials, counted from the elements at 0 K, of −6.61 eV for V and −0.83 eV for O, in equilibrium with solid V₃O₇ from the Materials Project. By these energies the crystal can't form from O₂ at 1000 K and 1 bar (−1.10 eV for O), so the growth that needs the least of that gas is taken, whether or not it is the best. For p-type doping it is usually the worst.", "In that growth, with the Fermi level at the valence-band top, the formation energies, in the order in which the donors would pin it, are −4.01 eV for the O vacancy (2+), −9.62 eV for interstitial V (5+), −7.57 eV for interstitial V (4+, spin 1/2), −11.35 eV for V on O (6+, spin 1/2), −12.84 eV for V on O (7+), −6.91 eV for V on O (5+, spin 1), −5.06 eV for V on O (4+, spin 3/2), −2.85 eV for V on O (3+, spin 2), 8.16 eV for O on V (3+), 5.48 eV for O on V (2+, spin 3/2) and 5.96 eV for O on V (+, spin 1). Where a defect costs more at a greater charge, by these energies it never takes that charge with the Fermi level in the gap. Around the O vacancy (2+), its nearest V (at first 1.57 Å away) moves about 0.8 Å outwards.", "n-type limit: −0.34 eV, counted from the conduction-band bottom into the gap, and so inside the band. Only with the Fermi level there would the V vacancy (5−) cost nothing. In a gap this wide, the error in that edge leaves it open whether n-type doping is hindered. This is in the same growth.", "In that growth, with the Fermi level at the conduction-band bottom, the formation energies, in the order in which the acceptors would pin it, are 1.72 eV for the V vacancy (5−), 2.22 eV for the V vacancy (4−, spin 1/2), 1.84 eV for interstitial O (2−), 3.09 eV for O on V (3−), 3.15 eV for O on V (2−, spin 1/2), 2.44 eV for interstitial O (−, spin 1/2) and 4.52 eV for O on V (−). Around the V vacancy (5−), one O atom nearby moves 1.3 Å, and then has 2 V at 1.79 to 1.94 Å, while 2 other O atoms move 0.7 to 0.9 Å.", "O on V (4+) is left out, since it doesn't hold that charge here, and takes electrons from the valence band or from distant atoms. The O vacancy (+), V on O (+), O on V (5−), O on V (4−) and V on O (−) are left out, since each doesn't hold that charge here, and gives electrons to the conduction band or to distant atoms. Whether a defect holds a charge was tested only in PBEsol or r²SCAN, so a state that is left out might be held with the Fermi level between r²SCAN's band edge and HSE06's. The n-type limit lies beyond r²SCAN's own band edge, so such a state could pin the Fermi level sooner. A hole or an electron in a wide orbital that is made of a band's own states is taken to move with that band's edge from r²SCAN to HSE06. The formation energies above include that change, which is 2.52 eV for O on V (3+).", "A self-trapped electron in the perfect crystal, which isn't counted here, costs nothing with the Fermi level 0.22 eV below the conduction-band bottom, so by this method it pins the Fermi level there first.", "The remaining notes are on the crystal's structure and ground state.", "The crystal lies 26 meV per atom above another structure of this formula, one from our own calculations in space group P4/n."]}, "run_times": {"this_property": ["Our DFT code, r²SCAN single point (28 atoms, 32 k-points): 16 s on 4 vCPUs (AMD EPYC).", "Our DFT code, r²SCAN single point (28 atoms, 108 k-points): 9 s on 16 vCPUs (AMD EPYC).", "Our DFT code, r²SCAN single point with band energies, 3 runs (28 atoms, 32 k-points): from 8 s (bands at 30 k-points) to 13 s (bands at 67 k-points) on 16 vCPUs (AMD EPYC), summing to 29 s.", "Our DFT code, r²SCAN single point with band energies (28 atoms, 72 k-points, bands at 4 k-points): 19 s on 4 vCPUs (AMD EPYC).", "Our DFT code, HSE06 single point with band energies (28 atoms, 32 k-points, bands at 2 k-points): 3.0 min on 16 vCPUs (AMD EPYC).", "Our DFT code, r²SCAN DFPT Γ-point phonons, permittivity and Born charges with their ground state (28 atoms, 40 k-points, further k-points of its own for the field's response): 83 s on 16 vCPUs (AMD EPYC).", "pydefect, finite-size charge corrections, 109 runs: 2 to 4 s each on 4 vCPUs, summing to 4.3 min.", "Its runs, timed or not, include those on the perfect crystal, and any on an element, but not those behind its hull of competing phases."]}}